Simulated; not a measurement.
{"formula": "(NH4)2Be2NiF8·6H2O", "space_group": "P2_1/c", "property": "band gap", "method": {"name": "HSE06, without phonons or spin–orbit coupling", "program": "dft", "known_error": "In our tests on 44 magnetic insulators of 3d metals, HSE06 missed the measured gap, mostly an edge of absorption, by 0.7 eV on average, and was usually too wide."}, "notes": ["The least direct gap is taken within one spin.", "Excitations within a partly filled d shell can absorb light far below this gap.", "Coordinates of k are in the reciprocal axes of the conventional cell.", "The remaining notes are on the crystal's structure and ground state.", "r²SCAN+U+rVV10 can choose the wrong magnetic order, or give one to a crystal that really has none."], "caution": "The crystal's structure or ground state is in some doubt; see the notes after the results.", "structure": {"cell": {"a": 5.924, "b": 12.428, "c": 9.154, "beta": 107.33}, "sites": [["N", "4e", 0.3898, 0.1399, 0.6369], ["H", "4e", 0.0362, 0.1795, 0.8606], ["H", "4e", 0.0442, 0.5925, 0.769], ["H", "4e", 0.1082, 0.1319, 0.2441], ["H", "4e", 0.2444, 0.1621, 0.5483], ["H", "4e", 0.3395, 0.0944, 0.2075], ["H", "4e", 0.3379, 0.6458, 0.539], ["H", "4e", 0.3522, 0.5586, 0.4184], ["H", "4e", 0.356, 0.0685, 0.6838], ["H", "4e", 0.4323, 0.1979, 0.7207], ["H", "4e", 0.5311, 0.1272, 0.5954], ["Be", "4e", 0.2415, 0.6407, 0.0977], ["Ni", "2a", 0, 0, 0], ["O", "4e", 0.0544, 0.1039, 0.8371], ["O", "4e", 0.173, 0.1129, 0.1611], ["O", "4e", 0.3157, 0.5688, 0.5148], ["F", "4e", 0.0035, 0.6841, 0.1141], ["F", "4e", 0.2065, 0.5782, 0.9471], ["F", "4e", 0.3625, 0.5662, 0.2349], ["F", "4e", 0.4155, 0.7346, 0.1029]], "relaxed_in": "r²SCAN+U+rVV10 (U = 2.4 eV on Ni)", "starting_structure": "a calculated one from the Materials Project"}, "values": {"band_gap_eV": 6.53, "gap_type": "between opposite spins", "valence_top_at": "zone-boundary point k = (0.5, 0, 0)", "conduction_bottom_at": "Γ", "least_direct_gap_eV": 6.65, "least_direct_gap_at": "zone-boundary point k = (0.5, 0, 0)", "sizes_of_the_largest_moments_within_atomic_spheres_μB": {"Ni": 1.74}}, "ground_state": {"method": "r²SCAN+U+rVV10", "program": "dft", "energy_above_hull_meV_per_atom": 0, "band_gap_eV": 5.15, "magnetic_order": "ferromagnetic", "kind_of_order_is_decided_in_this_method": false}, "notes_on_the_results": {"notes": ["The valence top is in the majority spin, and the conduction bottom in the other.", "The remaining notes are on the crystal's structure and ground state.", "The magnetic order is undecided, since the lowest states are too close to rank with confidence."]}, "run_times": {"this_property": ["HSE06 single point with band energies (78 atoms, 12 k-points, bands at 6 k-points, spin-polarised): 50 s on 32 vCPUs (AMD EPYC)."]}}